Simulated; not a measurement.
{"formula": "Sr3Mn2O6", "space_group": "I4/mmm", "property": "relaxed structure and formation energy", "method": {"name": "r²SCAN+U (U = 1.7 eV on Mn)", "program": "dft", "known_error": "On oxides and halides with a U in our tests, it missed measured formation enthalpies by 0.03 eV per atom and volumes by 1% on average. Its competing phases and elements may have used any of our builds. Put on one zero, their energies agreed within 0.13 meV per atom in nine of ten, but about one magnetic run in fifty ended in another state."}, "notes": ["A learned potential took the relaxation's first steps, and DFT finished it. No distortion of lower symmetry was looked for, except any that an order of spins or orbitals brings, so the crystal may be unstable against one.", "The hull is built from a list of measured and predicted phases of these elements, in the same method. Most of those were relaxed by a learned potential and then loosely by DFT, which in a few left the potential's cell as it was.", "The energies of the metals with a U, and of O₂, F₂ and Cl₂, each have a shift that is fitted to measured formation enthalpies.", "A label such as Sr1 counts that element's sites, in the structure's order.", "The formation energy is relative to fcc Sr (ferromagnetic in r²SCAN, unlike the real metal; the moments lower that metal by about 8 meV per Sr atom), Mn's fitted energy and O₂'s fitted energy.", "Its gap is called direct or indirect in the zone of the magnetic cell, which is twice as large as the crystal's primitive cell and folds its bands.", "In our tests on oxides, the gap in r²SCAN with a U missed measured ones by 0.5 eV on average, and was about as often too wide as too narrow.", "r²SCAN+U can choose the wrong magnetic order, or give one to a crystal that really has none."], "caution": "Some of these results are doubtful; see the notes after them.", "values": {"formation_energy_eV_per_atom": -2.677, "energy_above_hull_meV_per_atom": 27, "band_gap_eV": 1.2, "gap_is_direct": false, "least_direct_gap_eV": 1.21, "density_g_per_cm3": 5.26, "volume_Å3_per_atom": 13.46, "magnetic_order": "antiferromagnetic", "kind_of_order_is_decided_in_this_method": true, "net_moment_μB_per_formula_unit": 0.0, "dimensions_of_bonding": 3, "is_polar": false, "nearest_neighbours_Å": {"Mn–O": 1.92, "Sr–O": 2.46}, "neighbours": {"Sr1": "8 O at 2.56 Å [distorted SrO₈ cube]", "Sr2": "9 O (1 at 2.46, 4 at 2.70 and 4 at 2.80 Å)", "Mn": "5 O (4 at 1.92 and 1 at 2.01 Å) [MnO₅ square pyramid]", "O1": "1 Mn at 2.01 Å and 5 Sr (1 at 2.46 and 4 at 2.70 Å)", "O2": "2 Mn at 1.92 Å (164° apart) and 4 Sr (2 at 2.56 and 2 at 2.80 Å)"}, "shortest_distances_of_other_pairs_Å": {"Sr–Mn": 3.23, "Sr–Sr": 3.76, "Mn–Mn": 3.81}, "lowest_mixture_of_other_formulas": [{"formula": "Sr4Mn2O7", "space_group": "P2_1/c", "share_of_atoms": 0.591, "formation_energy_eV_per_atom": -2.769, "structure_is_by_analogy": true}, {"formula": "Sr2Mn2O5", "space_group": "Pbam", "share_of_atoms": 0.409, "formation_energy_eV_per_atom": -2.611, "structure_is_from": "the Materials Project"}], "energy_above_that_mixture_meV_per_atom": 27}, "structure": {"cell": {"a": 3.807, "c": 20.427}, "sites": [["Sr", "2a", 0, 0, 0], ["Sr", "4e", 0, 0, 0.1843], ["Mn", "4e", 0, 0, 0.4029], ["O", "4e", 0, 0, 0.3045], ["O", "8g", 0, 0.5, 0.0839]], "relaxed_in": "r²SCAN+U (U = 1.7 eV on Mn)", "before_relaxation": {"source": "a calculated one from the Alexandria database", "space_group": "I4/mmm", "cell": {"a": 3.894, "c": 20.584}, "sites": [["Sr", "2a", 0, 0, 0], ["Sr", "4e", 0, 0, 0.1838], ["Mn", "4e", 0, 0, 0.4011], ["O", "4e", 0, 0, 0.3032], ["O", "8g", 0, 0.5, 0.0833]]}}, "notes_on_the_results": {"notes": ["Through its 8 O, Sr1 shares faces with 2 Sr, edges with 4 Sr and 8 Mn, and corners with 8 Sr. Through its 9 O, Sr2 shares faces with 5 Sr and 4 Mn, edges with 4 Sr, and corners with 8 Sr and 1 Mn. Through its 5 O, Mn shares faces with 4 Sr, edges with 4 Sr, and corners with 1 Sr and 4 Mn (Mn–O–Mn 164°).", "Another structure of this formula, one built by analogy with a form of Sr₃Co₂O₆, in space group R-3c, lies 23 meV per atom below the crystal. That structure has a formation energy of −2.700 eV per atom and 13.4 Å³ per atom, and is listed with 22 atoms in its primitive cell. On its own mesh of k-points, that structure's gap is 2.0 eV in r²SCAN+U (a full calculation may find another magnetic order, and a gap that differs by about 1 eV).", "The relaxed crystal is itself among the listed phases, one built by analogy with a form of Sr₃Fe₂O₆.", "In rougher runs, whose k-points may differ, another magnetic order lies only 1.7 meV per Mn above the one that is given, and has a gap in r²SCAN+U that is about 0.8 eV narrower.", "Occupations of the d shells' natural orbitals, out of 1 for each spin, with U = 1.7 eV on Mn: Mn, majority 0.99 × 3, 0.95, 0.41 and minority 0.26, 0.20, 0.12, 0.11 × 2.", "The electrons with a U may settle in several states, and this is the lowest that a search found in this cell."]}, "run_times": {"relaxation_and_ground_state": ["The learned potential PET-OMat, first guess at the structure, which DFT may not use (11 atoms): 10 s on 4 vCPUs (AMD EPYC).", "r²SCAN+U single point, 9 runs (spin-polarised): from 11 s (11 atoms, 72 k-points) to 20 s (22 atoms, 100 k-points, light settings) on 4 vCPUs (AMD EPYC), summing to 2.3 min.", "r²SCAN+U single point, 6 runs (spin-polarised): from 11 s to 18 s (both of those: 22 atoms, 100 k-points, light settings) on 16 vCPUs (AMD EPYC), summing to 83 s.", "r²SCAN+U search for the lowest filling of the orbitals, 2 runs (spin-polarised, light settings): 10 s (22 atoms, 15 k-points) and 18 s (11 atoms, 25 k-points) on 4 vCPUs (AMD EPYC).", "r²SCAN+U relaxation, 2 runs (spin-polarised): 12 s (11 atoms, 256 k-points, 5 steps) and 22 s (22 atoms, 36 k-points, 6 steps) on 16 vCPUs (AMD EPYC).", "r²SCAN+U single point with band energies, 2 runs (22 atoms, 128 k-points, spin-polarised): 18 s (bands at 19 k-points) and 21 s (bands at 57 k-points) on 16 vCPUs (AMD EPYC).", "Together these used 53 vCPU-minutes."]}}